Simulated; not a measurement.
{"formula": "SrCaCuAs2", "space_group": "Cmc2_1", "property": "orbital make-up of the electronic states", "method": {"name": "r²SCAN, with Löwdin's projections of the states", "program": "our DFT code", "known_error": "In our tests on 61 crystals, our DFT code and VASP agreed within 0.05 eV on a centre and 1 point on a share nine times in ten, but another choice of orbitals often changes a share by 10 to 60% of itself, and typically moves a centre by 0.1 eV, or by 0.3 for an early metal's d and 0.7 for a metal's p."}, "notes": ["Our DFT code projects the states on free atoms' orbitals, made orthogonal by Löwdin's method, and our own script averages over energy, so counts and shares are approximate.", "A shell's centre is the mean energy of the middle 80% of its filled states, over all its element's atoms, and its marks are the means around their 10% and 90% points. Its count includes its share of the bonds, so a formally empty shell has one too.", "Energies are from the Fermi level, and states are counted down to −12 eV, or −17 for As 4s and As 4p. A shell may have gaps between its marks, so its centre is a mean and needn't be a level. Weight in a distant band can pull a mark far out, and the centre too.", "Densities of states are of both spins, and are converged to about 5%, except beside narrow peaks and in dips. Those at the Fermi level are averaged over about 0.1 eV, so beside a steep edge they take in its tail.", "The rest of the states lies in shells that aren't named, such as most elements' outer s, or in no orbital, as between the atoms. Most metals' empty p shells aren't projected on, so their neighbours' counts and shares take in part of that weight.", "The empty d shells of Sr and Ca are projected on for the shares, and not for the counts.", "The d shells of Sr and Ca are wide enough to take in part of the neighbours' states, so their weight at the Fermi level can be too high."], "structure": {"cell": {"a": 4.261, "b": 16.158, "c": 7.073}, "sites": [["Sr", "4a", 0, 0.2088, 0], ["Ca", "4a", 0, 0.0228, 0.3057], ["Cu", "4a", 0, 0.4107, 0.1598], ["As", "4a", 0, 0.1554, 0.5791], ["As", "4a", 0, 0.4396, 0.5179]], "relaxed_in": "r²SCAN", "starting_structure": "a calculated one from the Open Quantum Materials Database"}, "values": {"filled_shells": {"Cu 3d": {"electrons_per_atom": 9.7, "centre_eV": -2.57, "lower_mark_eV": -3.3, "upper_mark_eV": -1.2}, "As 4s": {"electrons_per_atom": 1.8, "centre_eV": -10.06, "lower_mark_eV": -10.5, "upper_mark_eV": -8.0}, "As 4p": {"electrons_per_atom": 4.6, "centre_eV": -1.81, "lower_mark_eV": -3.7, "upper_mark_eV": -0.4}}, "states_at_the_fermi_level_per_eV_per_atom": 0.56, "mean_states_per_eV_per_atom_in_ranges_from_the_fermi_level": {"−1.5 to 0 eV": 0.86, "−0.3 to 0 eV": 0.64, "0 to 0.3 eV": 0.39, "0 to 1.5 eV": 0.13}, "shares_at_the_fermi_level_percent": {"As 4p": 60, "Cu 3d": 17, "Sr 4d": 11, "Ca 3d": 7, "As 4s": 1, "the rest": 4}, "states_at_the_fermi_level_per_eV_per_atom_of_its_element": {"Sr 4d": 0.31, "Ca 3d": 0.19, "Cu 3d": 0.49, "As 4s": 0.012, "As 4p": 0.84}}, "ground_state": {"method": "r²SCAN", "program": "our DFT code", "energy_above_hull_meV_per_atom": 92, "magnetic_order": "none"}, "notes_on_the_results": {"notes": ["Within 1.5 eV of the Fermi level the density of states, per eV and atom and averaged over about 0.1 eV, is highest (1.17) at −0.75 eV. It stays above half of that from −1.63 to −0.03 eV, which reaches beyond those 1.5 eV. Within 1.5 eV of the Fermi level it is lowest (0.000) at +1.25 eV."]}, "run_times": {"this_property": ["Our DFT code, r²SCAN single point with density of states, 2 runs (10 atoms, 405 k-points, 2,560-point k-mesh for the density of states): 84 s to 3.3 min each on 16 vCPUs.", "Of these, the runs added for the analysis of the shells (methods run: r²SCAN) used 53 vCPU-minutes.", "Of these, the runs added for the analysis of the Fermi level (methods run: r²SCAN) used 22 vCPU-minutes.", "A calculation may also rest on runs that weren't added for it."]}}